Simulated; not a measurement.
{"formula": "MnSe2", "space_group": "Pa-3", "property": "relaxed structure and ground state", "method": {"name": "vdW-DF-cx", "program": "VASP 6.6.1", "in_general": "The crystal is relaxed with density functional theory in VASP, a plane-wave PAW code, using vdW-DF-cx, a nonlocal van der Waals functional, with spin. DFT starts from a learned potential's guess (PET-MAD or PET-OMat) where that lies near the starting structure, and from the starting structure too where the guess goes far. A few collinear magnetic orders are tried wherever a moment survives, and the relaxation keeps the starting symmetry unless such an order lowers it. All this is at 0 K, for perfectly ordered crystals, without zero-point energy, spin–orbit coupling or a Hubbard U. VASP gives the energies, forces and stresses, and our own optimiser moves the atoms and the cell, with the stress corrected for the finite cutoff.", "caveats": ["This functional's exchange is a GGA's, which makes a magnetic insulator's gap far too narrow, or closes it. In our test rev-vdW-DF2 gave NiCl₂ 1.0 eV, where HSE06 gave 4.2.", "The ground state's runs didn't search the filling of the open d or f shell, so a state of lower energy, perhaps with a gap, may have been missed."]}, "notes": ["This functional's exchange is a GGA's, which makes a magnetic insulator's gap far too narrow, or closes it. In our test rev-vdW-DF2 gave NiCl₂ 1.0 eV, where HSE06 gave 4.2."], "structure": {"cell": {"a": 5.879}, "sites": [["Mn", "4a", 0, 0, 0], ["Se", "8c", 0.37, 0.37, 0.37]], "relaxed_in": "vdW-DF-cx", "starting_structure": "a measured one from the Crystallography Open Database", "before_relaxation": {"space_group": "Pa-3", "cell": {"a": 6.417}, "sites": [["Mn", "4a", 0, 0, 0], ["Se", "8c", 0.393, 0.393, 0.393]]}}, "values": {"volume_Å3_per_atom": 16.93, "density_g_per_cm3": 6.96, "formation_energy_eV_per_atom": -0.367, "band_gap_eV": 0.0, "magnetic_order": "antiferromagnetic", "net_spin_moment_μB_per_formula_unit": 0.0, "largest_atomic_spin_moment_μB": 1.91}, "measured": ["Measured at an unlisted temperature: a = 6.417 Å (Elliott, Journal of the American Chemical Society, 1937; COD 1010097). Cells that old were often given in kX units, and so may be 0.2% too short. The relaxed volume is 23.1% smaller. In the measured cell, the relaxed fractional coordinates put every atom within 0.26 Å of its measured place."], "notes_on_the_results": {"notes": ["Relaxed MnSe₂: space group Pa-3, 12 atoms in the primitive cell, 16.93 Å³ per atom, 6.96 g/cm³", "Neighbours: Mn has 6 Se at 2.43 Å [MnSe₆ octahedron, angles 84 to 96°]. Se has 3 Mn at 2.43 Å and 1 Se at 2.65 Å.", "DFT ends in this structure both from the starting structure and from a learned potential's guess.", "Formation energy: −0.367 eV per atom, from antiferromagnetic fcc Mn (space group Fm-3m, not its usual form) and trigonal Se (space group P3_121).", "Magnetism: antiferromagnetic, with no net moment. Spins are opposed in 2/3 of the Mn–Mn pairs at 4.16 Å and in 1/3 at 5.88 Å. The moments within atomic spheres, whose radii are about 0.4 of each atom's shortest bond and so grow with it, are Mn ±1.91 μB.", "This is the lowest state found from 19 collinear starts. On the structure relaxed from parallel spins, rougher runs with fewer k-points give the states these energies in meV per Mn, by the share of Mn–Mn pairs that are opposed: this order (2/3 at 4.12 Å and 1/3 at 5.83 Å), −40; 2/3 at 4.12 Å and none at 5.83 Å, −38; half at 4.12 Å and none at 5.83 Å (1.4 to 1.7 μB on Mn), −24; half at 4.12 Å and all at 5.83 Å, −17.6; parallel (1.1 μB on Mn), 0. With each relaxed and with the full k-points, this state lies 51 meV per Mn below parallel spins. The list leaves out further states, from −17.4 up.", "Band gap (vdW-DF-cx): none, so it is a metal. The density of states at the Fermi level, averaged over about 0.1 eV, is 0.55 per eV per atom."]}, "run_times": {"this_calculation": ["VASP, vdW-DF-cx single point, 16 runs (12 atoms): from 40 s (3×3×3 k-mesh, spin-polarised, light settings) to 3.8 min (128 k-points, spin-polarised, light settings) on 16 vCPUs, summing to 28 min.", "VASP, vdW-DF-cx single point, 13 runs (24 atoms, spin-polarised): from 3.5 min (4×4×4 k-mesh, light settings) to 7.6 min (144 k-points) on 32 vCPUs, summing to 68 min.", "The learned potential PET-OMat, finite-difference Hessian to precondition DFT's relaxation, 9 runs: from 7 s (12 atoms) to 11 s (24 atoms) on 4 vCPUs (AMD EPYC), summing to 84 s.", "VASP, vdW-DF-cx relaxation, 5 runs (12 atoms, spin-polarised): from 2.4 min (5×5×5 k-mesh, 3 steps) to 9.5 min (5×5×5 k-mesh, 4 steps) on 16 vCPUs, summing to 28 min.", "VASP, vdW-DF-cx relaxation, 4 runs (24 atoms, spin-polarised): from 13 min (48 k-points, 5 steps) to 38 min (18 k-points, 13 steps) on 32 vCPUs, summing to 92 min.", "VASP, vdW-DF-cx single point with band energies (24 atoms, 144 k-points, bands at 94 k-points, spin-polarised): 19 min on 32 vCPUs (Intel Xeon).", "Together these used 110 vCPU-hours."]}}